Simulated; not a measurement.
{"formula": "NdSmO2Se", "space_group": "P3m1", "property": "effective masses", "method": {"name": "r²SCAN without spin–orbit coupling or phonons, as the bare bands' conductivity masses, averaged over each edge's carriers at 300 K", "program": "Our DFT code and BoltzTraP2 26.3.1", "known_error": "We have no test with 4f electrons in the core, and in our tests against HSE06 with spin–orbit coupling, r²SCAN's mean masses were 8% off for the electrons of 12 semiconductors and 13% off for the holes of nine, which were mostly too light."}, "notes": ["A carrier's mass is the harmonic mean over directions.", "The distance to the next band is the least at one k-point, among the states within 0.1 eV of the edge.", "Real 4f levels, which are left out, can lie within the gap, and then take the place of a band edge.", "The remaining notes are on the crystal's structure and ground state.", "Nd and Sm are calculated as trivalent, with their 4f electrons held in the core, so those moments and levels are left out. Their PAW files are pslibrary's, regenerated with an added f projector that was set by agreement with VASP.", "Sm's empty 4f level may really lie below the conduction band, and narrow the gap.", "The gap in r²SCAN is usually too narrow, unless a real 4f level lies inside it."], "values": {"electron_mass_mₑ": 0.63, "electron_masses_by_direction_mₑ": {"in the ab plane": 0.57, "along c": 0.81}, "electron_density_of_states_mass_mₑ": 0.99, "effective_density_of_conduction_states_at_300_K_per_cm3": 2.5e+19, "conduction_bottom_at": "K", "distance_to_the_next_conduction_band_eV": 2.04, "hole_mass_mₑ": 0.86, "hole_masses_by_direction_mₑ": {"in the ab plane": 0.63, "along c": 3.3}, "hole_density_of_states_mass_mₑ": 2.0, "effective_density_of_valence_states_at_300_K_per_cm3": 6.9e+19, "valence_top_at": "A", "distance_to_the_next_valence_band_eV": 0.0}, "structure": {"cell": {"a": 3.971, "c": 6.991}, "sites": [["Nd", "1a", 0, 0, 0], ["Sm", "1b", "1/3", "2/3", 0.4221], ["O", "1a", 0, 0, 0.34], ["O", "1b", "1/3", "2/3", 0.0893], ["Se", "1c", "2/3", "1/3", 0.7083]], "relaxed_in": "r²SCAN", "starting_structure": "a calculated one from the Open Quantum Materials Database"}, "ground_state": {"method": "r²SCAN", "program": "our DFT code", "energy_above_hull_meV_per_atom": 3, "magnetic_order_without_4f_moments": "none"}, "notes_on_the_results": {"notes": ["Two bands meet at the valence top, to within 5 meV."]}, "run_times": {"this_property": ["Our DFT code, r²SCAN single point with band energies, 6 runs (5 atoms, 144 k-points): from 10 s (bands at 11 k-points) to 34 s (bands at 320 k-points) on 4 vCPUs (Intel Xeon), summing to 2.1 min.", "BoltzTraP2, band interpolation and Boltzmann transport (5 atoms, 3 bands, 439 irreducible k-points): 45 s on 4 vCPUs (AMD EPYC).", "Together these used 12 vCPU-minutes."]}}